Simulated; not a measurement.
{"material": "amorphous SiO₂/largely crystalline HfO₂ with an oxide layer of 75% Tm and 25% C", "family": "dipole layers between amorphous silica and largely crystalline hafnia", "design": {"dopant": "Tm", "codopant": "C", "share": 25}, "added_cations_1e14_per_cm2": {"C": 1.81, "Tm": 5.44}, "method": "Learned potentials made this structure. NEP89 quenched the two films, and PET-MAD relaxed them, and then, with every mass set to 25 u, melted the middle of the stack at 5000 K, held it at 3200 K for 4.5 ps, cooled it to 1400 K in 9 ps and then to 100 K, and relaxed it. r²SCAN in our DFT code at 500 eV (PAW, Γ point, dipole correction) then relaxed it for up to 12 steps, towards 0.12 eV/Å. Atoms tagged 0 stayed where the potentials put them, and those tagged 2 moved as one body. The undoped stacks' and crystalline oxides' values were calculated beforehand in our DFT code, with the same PAW files. A threshold shift is the vacuum step of a blank, which is the same stack with a layer of HfO₂, less this stack's. The learned potential is poor for open 4f shells, so it melted Lu in place of Tm, and only the DFT relaxation tells the two apart. There Tm is trivalent, with its 4f electrons held in the core, so their levels are left out of the gap. In trials with C alone, no chain of bonds joined the silica to the hafnia in 12 of 16 cells. The shift of such a cell is that of two separate faces with the oxide between them, and not of a bonded gate stack. About half of the carbon was free CO₂.", "check_against_measurements": "This method missed its check: for six elements, differences between mean shifts were 0.32 V off, where 0.25 was allowed and predicting no change gives 0.44. That supports a large change's direction, and not its size. The other quantities are unchecked. No measured shift was compared for C. No measured shift was compared for Tm.", "limits": "There is no silicon channel, gate metal or fixed charge, and the layer was put at the interface by hand. The potentials have no explicit long-range electrostatics. PET-MAD's energies favour large dipoles more than r²SCAN's do, so it probably exaggerates differences between layers. The slab's free faces can set its gap. The melt's height is fixed by an assumed volume for each oxide, which the added thickness mostly repeats.", "note": "This is one small glass. Its step scatters from glass to glass by 0.6 to 1.2 V, depending on the layer, so only the mean of many is a prediction. A state's shares are as our DFT code divides it among the atoms, and another division would give other shares.", "caution": "Some of these results are doubtful; see the notes after them.", "zero_of_the_shifts": "The blank only adds HfO₂ to HfO₂, which should shift nothing, yet its vacuum step lies 0.26 ± 0.05 V from that of the stack with no layer, for an unknown cause. So the zero of these shifts is unsure by about that much, and those from the blank were mostly more negative than the measured ones.", "threshold_shift_of_all_cells_V": {"mean": -0.318, "standard_error": 0.092, "cells": 124, "mean_from_the_stack_with_no_layer": -0.047}, "r2SCAN": {"vacuum_step_hafnia_less_silica_eV": 0.128, "slab_gap_eV": 3.967, "highest_filled_state_shares": {"Si": 0.0, "O": 0.95, "Hf": 0.05, "Tm": 0.0, "C": 0.0}, "lowest_empty_state_shares": {"Si": 0.01, "O": 0.39, "Hf": 0.59, "Tm": 0.0, "C": 0.01}, "threshold_shift_V": -0.525, "largest_force_left_eV_per_angstrom": 0.07, "dopants": {"C": {"effective_coordination_number": 3.0, "oxygen_bond_angstrom": 1.279, "share_of_its_oxygens_on_Si": 0.17, "share_of_its_oxygens_on_Hf": 0.67}, "Tm": {"effective_coordination_number": 5.36, "oxygen_bond_angstrom": 2.227, "share_of_its_oxygens_on_Si": 0.57, "share_of_its_oxygens_on_Hf": 0.48}}, "Si_O_Si_bridges": 40, "oxygens_on_one_Si": 16, "O_O_bonds": 0}, "structure_from_the_learned_potentials": {"cell_angstrom": [10.5, 10.5, 30.0], "elements": "Si O O Si Si Si Si O O Si Si O Si O O O O O O Si O O Si O O O O Si O Si O Si O O O O O O Si O O O Si O Si O Si Si O Si O Si Si O O Si O O O O O O O Si O Si O O O O O O O O O O Hf O O O O O O Hf Hf O Hf Hf Hf Hf O Hf O O Hf Hf Hf O O O O O O Hf Hf O O O O O O O Hf O O Hf O O O O O Hf O Hf O O O O O O O Hf O Hf O Hf Hf O O O Hf O Hf Hf Tm Tm O O O C O O Tm Tm O O O Tm C Tm O O O O O", "tags": "111001111100101010001101100110101000101010111000011100101001101101110101111211211211111112111211211121221121112122111221211122121221121121112211111111111111111111111", "positions_angstrom": [[8.197, 9.467, 17.164], [4.062, 4.021, 10.86], [3.404, 7.808, 11.83], [3.596, 3.694, 6.493], [5.059, 10.08, 8.313], [8.806, 4.23, 11.688], [0.47, 1.24, 15.846], [10.241, 9.636, 12.213], [7.91, 0.864, 13.323], [1.96, 7.274, 11.379], [6.963, 6.134, 8.081], [6.933, 4.547, 8.371], [0.555, 9.783, 10.871], [4.485, 0.013, 5.103], [3.751, 5.6, 13.008], [4.47, 0.942, 7.617], [1.982, 0.116, 11.208], [0.477, 1.61, 7.76], [4.698, 9.013, 7.165], [1.615, 8.083, 6.952], [0.13, 1.667, 13.028], [10.259, 5.847, 9.208], [4.222, 6.594, 6.446], [10.369, 4.202, 11.226], [7.912, 3.444, 10.623], [10.227, 4.294, 7.102], [6.672, 10.283, 8.48], [4.572, 7.008, 12.704], [5.313, 3.514, 13.311], [5.058, 1.201, 6.1], [8.68, 3.42, 13.099], [3.952, 9.093, 5.702], [10.224, 10.45, 9.642], [4.401, 7.62, 5.165], [2.312, 8.982, 5.743], [0.42, 6.954, 6.88], [2.69, 3.283, 13.109], [8.428, 6.353, 7.378], [4.207, 3.098, 9.516], [5.656, 6.439, 7.188], [1.18, 8.314, 10.443], [4.059, 3.789, 8.041], [3.499, 0.54, 10.654], [3.21, 1.844, 9.737], [7.146, 3.213, 9.244], [4.502, 2.638, 5.649], [7.608, 0.792, 7.581], [0.862, 3.185, 7.577], [8.03, 2.126, 8.452], [7.202, 6.908, 11.172], [1.089, 7.308, 12.832], [0.743, 4.867, 10.045], [9.959, 5.845, 7.619], [2.048, 3.235, 6.477], [7.646, 8.274, 11.856], [10.395, 0.1, 8.014], [7.058, 6.904, 9.525], [1.39, 3.783, 9.004], [3.802, 5.15, 5.845], [4.275, 9.925, 9.729], [4.217, 0.946, 12.029], [8.996, 0.065, 7.152], [9.439, 1.723, 15.277], [4.012, 4.067, 12.49], [0.916, 9.347, 7.753], [9.161, 1.904, 13.549], [5.728, 2.539, 9.587], [5.718, 6.493, 11.682], [6.688, 1.162, 6.265], [1.879, 5.8, 10.742], [2.917, 7.122, 7.361], [8.264, 5.752, 11.735], [3.509, 10.132, 20.911], [1.231, 3.732, 20.222], [0.997, 0.787, 20.52], [6.74, 0.248, 24.897], [7.904, 2.373, 16.735], [4.253, 7.482, 18.822], [8.67, 6.024, 23.257], [7.912, 0.512, 17.757], [3.085, 4.011, 18.007], [9.934, 3.984, 22.516], [7.345, 6.426, 15.215], [0.375, 10.247, 18.89], [9.138, 5.78, 15.75], [9.346, 6.238, 17.652], [0.559, 4.811, 18.471], [5.367, 6.666, 20.309], [0.116, 2.33, 21.434], [5.267, 5.824, 23.767], [9.217, 7.5, 21.124], [5.487, 2.439, 22.098], [4.444, 1.286, 17.964], [3.58, 9.416, 23.725], [7.4, 0.548, 20.205], [10.318, 5.882, 21.95], [7.606, 7.602, 22.551], [3.909, 2.403, 20.716], [0.928, 8.622, 20.251], [5.056, 9.852, 17.11], [6.652, 4.826, 24.741], [0.626, 4.807, 16.365], [0.372, 7.525, 23.021], [5.5, 9.867, 23.707], [2.88, 8.651, 19.815], [6.814, 8.133, 20.688], [7.414, 2.691, 22.807], [7.085, 5.782, 19.443], [0.299, 1.154, 17.432], [9.061, 9.972, 20.191], [1.992, 2.487, 22.642], [9.603, 5.281, 19.992], [2.744, 0.559, 22.47], [6.065, 7.895, 23.877], [4.391, 4.863, 20.159], [8.448, 7.257, 19.209], [3.691, 7.458, 21.418], [6.385, 0.28, 22.09], [4.626, 4.111, 22.744], [9.202, 3.437, 18.053], [3.513, 6.556, 24.269], [2.832, 4.051, 21.524], [1.75, 6.328, 18.577], [1.889, 4.222, 14.867], [8.548, 9.282, 23.168], [9.892, 0.816, 22.612], [2.205, 9.709, 18.186], [8.904, 2.411, 24.846], [6.328, 2.296, 15.542], [1.84, 5.65, 22.234], [4.46, 1.302, 23.293], [7.958, 3.866, 19.486], [8.177, 4.099, 15.69], [8.182, 0.94, 23.728], [3.867, 0.499, 14.624], [10.22, 9.304, 21.91], [8.306, 4.067, 23.942], [6.427, 2.487, 20.24], [8.842, 2.161, 20.378], [6.248, 6.025, 22.07], [2.463, 7.683, 23.025], [1.458, 9.614, 22.773], [4.589, 3.177, 18.914], [3.449, 6.083, 17.336], [5.871, 7.817, 16.03], [2.19, 1.11, 13.364], [5.766, 10.437, 19.139], [7.255, 8.305, 17.871], [1.095, 10.405, 15.166], [5.109, 0.197, 18.068], [7.884, 9.321, 15.579], [1.578, 2.338, 15.363], [2.991, 9.756, 16.146], [5.603, 1.386, 13.738], [5.135, 7.775, 13.97], [9.874, 7.356, 14.24], [3.431, 7.718, 16.178], [6.002, 4.555, 15.36], [0.289, 6.714, 13.625], [8.596, 9.23, 13.391], [5.418, 5.901, 16.952], [6.542, 3.407, 17.978], [9.643, 9.0, 17.775], [3.535, 4.836, 15.572], [0.392, 5.462, 13.878]]}, "structure_after_r2SCAN": {"cell_angstrom": [10.5, 10.5, 30.0], "elements": "Si O O Si Si Si Si O O Si Si O Si O O O O O O Si O O Si O O O O Si O Si O Si O O O O O O Si O O O Si O Si O Si Si O Si O Si Si O O Si O O O O O O O Si O Si O O O O O O O O O O Hf O O O O O O Hf Hf O Hf Hf Hf Hf O Hf O O Hf Hf Hf O O O O O O Hf Hf O O O O O O O Hf O O Hf O O O O O Hf O Hf O O O O O O O Hf O Hf O Hf Hf O O O Hf O Hf Hf Tm Tm O O O C O O Tm Tm O O O Tm C Tm O O O O O", "tags": "111001111100101010001101100110101000101010111000011100101001101101110101111211211211111112111211211121221121112122111221211122121221121121112211111111111111111111111", "positions_angstrom": [[8.003, 9.446, 16.945], [4.015, 4.025, 10.779], [3.366, 7.786, 11.685], [3.596, 3.694, 6.493], [5.059, 10.08, 8.313], [8.74, 4.258, 11.642], [0.314, 1.197, 15.684], [10.232, 9.633, 12.189], [7.808, 0.881, 13.13], [1.892, 7.256, 11.359], [6.963, 6.134, 8.081], [6.933, 4.547, 8.371], [0.49, 9.734, 10.819], [4.485, 0.013, 5.103], [3.774, 5.6, 12.918], [4.47, 0.942, 7.617], [1.917, 0.067, 11.084], [0.477, 1.61, 7.76], [4.698, 9.013, 7.165], [1.615, 8.083, 6.952], [-0.009, 1.718, 12.828], [10.252, 5.846, 9.203], [4.222, 6.594, 6.446], [10.286, 4.142, 11.159], [7.809, 3.458, 10.628], [10.227, 4.294, 7.102], [6.672, 10.283, 8.48], [4.534, 7.023, 12.58], [5.172, 3.412, 13.21], [5.058, 1.201, 6.1], [8.58, 3.476, 13.061], [3.952, 9.093, 5.702], [10.155, 10.428, 9.617], [4.401, 7.62, 5.165], [2.312, 8.982, 5.743], [0.42, 6.954, 6.88], [2.538, 3.313, 12.932], [8.428, 6.353, 7.378], [4.179, 3.065, 9.484], [5.656, 6.439, 7.188], [1.071, 8.248, 10.403], [4.059, 3.789, 8.041], [3.423, 0.52, 10.565], [3.154, 1.824, 9.647], [7.109, 3.2, 9.226], [4.502, 2.638, 5.649], [7.608, 0.792, 7.581], [0.862, 3.185, 7.577], [8.03, 2.126, 8.452], [7.189, 6.94, 11.115], [1.122, 7.343, 12.866], [0.704, 4.839, 10.042], [9.959, 5.845, 7.619], [2.048, 3.235, 6.477], [7.607, 8.328, 11.756], [10.395, 0.1, 8.014], [7.047, 6.944, 9.482], [1.39, 3.783, 9.004], [3.802, 5.15, 5.845], [4.248, 9.902, 9.703], [4.098, 0.968, 11.934], [8.996, 0.065, 7.152], [9.293, 1.682, 15.1], [3.914, 4.052, 12.404], [0.916, 9.347, 7.753], [9.037, 1.926, 13.392], [5.697, 2.497, 9.542], [5.717, 6.498, 11.612], [6.688, 1.162, 6.265], [1.807, 5.756, 10.796], [2.917, 7.122, 7.361], [8.266, 5.802, 11.667], [3.231, 9.924, 20.661], [0.988, 3.593, 19.98], [0.768, 0.636, 20.299], [6.498, 0.083, 24.654], [7.764, 2.311, 16.56], [4.076, 7.346, 18.573], [8.428, 5.86, 23.014], [7.697, 0.452, 17.621], [2.955, 3.865, 17.743], [9.692, 3.819, 22.272], [7.196, 6.393, 15.026], [0.182, 10.126, 18.641], [8.971, 5.756, 15.585], [9.167, 6.204, 17.484], [0.315, 4.749, 18.295], [5.116, 6.487, 20.084], [-0.114, 2.173, 21.206], [5.026, 5.66, 23.523], [8.981, 7.352, 20.925], [5.242, 2.268, 21.859], [4.204, 1.136, 17.694], [3.338, 9.251, 23.482], [7.195, 0.42, 19.933], [10.081, 5.723, 21.736], [7.364, 7.438, 22.307], [3.672, 2.234, 20.476], [0.665, 8.476, 19.974], [4.83, 9.688, 16.89], [6.41, 4.661, 24.497], [0.448, 4.774, 16.198], [0.13, 7.361, 22.778], [5.258, 9.702, 23.463], [2.625, 8.438, 19.547], [6.583, 7.958, 20.432], [7.172, 2.526, 22.564], [6.855, 5.652, 19.204], [0.14, 1.137, 17.264], [8.818, 9.768, 19.899], [1.75, 2.323, 22.398], [9.356, 5.169, 19.797], [2.502, 0.395, 22.226], [5.824, 7.73, 23.634], [4.162, 4.697, 19.916], [8.169, 7.153, 19.05], [3.445, 7.273, 21.167], [6.143, 0.115, 21.846], [4.384, 3.947, 22.5], [9.014, 3.37, 17.888], [3.272, 6.391, 24.025], [2.597, 3.891, 21.285], [1.597, 6.21, 18.441], [1.676, 4.174, 14.682], [8.307, 9.117, 22.925], [9.651, 0.651, 22.369], [1.995, 9.562, 17.948], [8.663, 2.247, 24.603], [6.203, 2.227, 15.371], [1.599, 5.486, 21.991], [4.218, 1.137, 23.05], [7.734, 3.75, 19.305], [8.018, 4.07, 15.578], [7.94, 0.776, 23.484], [3.674, 0.445, 14.476], [9.982, 9.15, 21.668], [8.064, 3.902, 23.698], [6.205, 2.359, 20.017], [8.623, 1.997, 20.13], [6.013, 5.859, 21.827], [2.222, 7.518, 22.781], [1.217, 9.45, 22.53], [4.397, 3.0, 18.682], [3.258, 5.933, 17.122], [5.673, 7.739, 15.884], [2.038, 1.109, 13.213], [5.52, 10.316, 18.91], [7.113, 8.256, 17.656], [0.898, 10.372, 14.963], [4.872, 0.054, 17.834], [7.593, 9.385, 15.38], [1.407, 2.294, 15.179], [2.779, 9.608, 15.912], [5.47, 1.256, 13.632], [5.03, 7.885, 13.812], [9.82, 7.421, 14.18], [3.213, 7.558, 15.946], [5.865, 4.469, 15.174], [0.216, 6.761, 13.56], [8.53, 9.264, 13.321], [5.231, 5.797, 16.737], [6.36, 3.295, 17.779], [9.511, 9.035, 17.356], [3.329, 4.74, 15.35], [0.218, 5.489, 13.715]]}, "notes_on_the_results": {"known_limit": "Where our DFT code holds a lanthanide's 4f shell in the core, it uses pslibrary's PAW files with an added f projector. That projector was set by agreement with VASP, so a repeat in VASP isn't wholly independent. "}, "run_times": ["melt and quench of 2 cells with the learned potential PET-MAD, 64 runs (165 atoms): 2,733 to 6,020 s each on 4 vCPUs (AMD EPYC).", "r²SCAN relaxation in our DFT code, 126 runs (165 atoms): 150 to 1,183 s each on 16 vCPUs (AMD EPYC, Intel Xeon).", "HSE06 single point in our DFT code, 4 runs (165 atoms): 540 to 1,807 s each on 16 vCPUs (AMD EPYC, Intel Xeon)."]}